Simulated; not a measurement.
{"formula": "CrNbO4", "space_group": "C2/m", "property": "electric field gradients and quadrupole couplings", "method": {"name": "r²SCAN+U (U = 1 eV on Cr)", "program": "dft", "known_error": "In our tests on 74 crystals, none a known magnet or with a U, 83 quadrupole couplings lay typically 10% from the measured ones, but small ones can be far off, and in four salts with nearly degenerate d orbitals Fe's Mössbauer splittings were mostly 1.6 to 3 times too large."}, "notes": ["The gradients are for atoms at rest. Vzz is the tensor's principal value of largest size. A coupling is the size of eQVzz/h, for the isotope's tabulated quadrupole moment Q (Stone, IAEA, INDC(NDS)-0833, 2021). A site's number counts its element's sites in the structure's order.", "The gradients are those of the magnetic state, whose order, uneven filling of the orbitals or slight distortion can give a site a gradient or an asymmetry that the structure's symmetry forbids. Where it makes a site's atoms differ, the largest is given. An NQR line leaves out the hyperfine field of that order, which would split it.", "The remaining notes are on the crystal's structure and ground state.", "In our tests on oxides, the gap in r²SCAN with a U missed measured ones by 0.5 eV on average, and was about as often too wide as too narrow.", "r²SCAN+U can choose the wrong magnetic order, or give one to a crystal that really has none."], "caution": "Some of these results are doubtful; see the notes after them.", "values": {"sites": {"Cr": {"Vzz_1e21_V_per_m2": 0.61, "asymmetry": 0.94, "isotope": "53Cr", "quadrupole_coupling_size_MHz": 2.2, "highest_NQR_line_MHz": 1.25}, "Nb": {"Vzz_1e21_V_per_m2": 1.46, "asymmetry": 0.99, "isotope": "93Nb", "quadrupole_coupling_size_MHz": 11.3, "highest_NQR_line_MHz": 1.72}, "O1": {"Vzz_1e21_V_per_m2": 2.82, "asymmetry": 0.75, "isotope": "17O", "quadrupole_coupling_size_MHz": 1.75, "highest_NQR_line_MHz": 0.482}, "O2": {"Vzz_1e21_V_per_m2": 1.6, "asymmetry": 0.23, "isotope": "17O", "quadrupole_coupling_size_MHz": 0.992, "highest_NQR_line_MHz": 0.295}, "O3": {"Vzz_1e21_V_per_m2": 2.31, "asymmetry": 0.66, "isotope": "17O", "quadrupole_coupling_size_MHz": 1.43, "highest_NQR_line_MHz": 0.4}, "O4": {"Vzz_1e21_V_per_m2": -4.96, "asymmetry": 0.38, "isotope": "17O", "quadrupole_coupling_size_MHz": 3.07, "highest_NQR_line_MHz": 0.897}}}, "structure": {"cell": {"a": 12.337, "b": 3.871, "c": 6.605, "beta": 107.78}, "sites": [["Cr", "4i", 0.204, 0, 0.32], ["Nb", "4i", 0.1044, 0, 0.7305], ["O", "4i", 0.0545, 0, 0.3624], ["O", "4i", 0.1423, 0, 0.0143], ["O", "4i", 0.2606, 0, 0.643], ["O", "4i", 0.3631, 0, 0.3008]], "relaxed_in": "r²SCAN+U (U = 1 eV on Cr)", "starting_structure": "a calculated one from the Open Quantum Materials Database"}, "ground_state": {"method": "r²SCAN+U", "program": "dft", "energy_above_hull_meV_per_atom": 0, "magnetic_order": "antiferromagnetic"}, "notes_on_the_results": {"notes": ["By Löwdin's projections, Nb's d orbitals hold 3.05 electrons, and dxy + dx²−y² − (dxz + dyz)/2 − dz² is +0.03, with z along the axis of Vzz. These counts move charge from anions to cations, so they compare only between sites with like neighbours, and to about 0.03 electron. A positive imbalance makes Vzz more positive, but uneven p orbitals, which aren't counted, often outweigh it.", "Where the asymmetry is near 1, Vzz's sign and axis say little."]}, "run_times": {"this_property": ["r²SCAN+U single point with electric field gradients (24 atoms, 144 k-points, spin-polarised): 33 s on 16 vCPUs (AMD EPYC).", "r²SCAN+U single point (24 atoms, 144 k-points, spin-polarised): 26 s on 16 vCPUs (AMD EPYC).", "Together these used 16 vCPU-minutes."]}}